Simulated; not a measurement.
{"formula": "HfV2", "space_group": "I4_122", "property": "the elastic constants, and the bulk, shear and Young's moduli", "method": {"name": "small strains, starting from the crystal as relaxed in r²SCAN", "program": "our DFT code", "run_in": "r²SCAN", "as_run": ["Our DFT code strained the relaxed crystal, in r²SCAN."], "in_general": "The cell is strained slightly along each independent direction, its atoms are relaxed, and the elastic constants are read from the stresses, in the ground state's own method and magnetic order. The moduli are Hill's means for a dense polycrystal at 0 K. They say how a perfect crystal gives at first, and nothing of when it yields or breaks. Our DFT code, VASP or ABINIT gives the forces and stresses, and our own scripts fit the constants to them. Outside our DFT code they also relax the atoms, and they correct VASP's stress for its cutoff."}, "notes": ["Our DFT code strained the relaxed crystal, in r²SCAN."], "values": {"bulk_modulus_in_GPa": 118, "shear_modulus_in_GPa": 35, "Young's_modulus_in_GPa": 96}, "structure": {"cell": {"a": 5.403, "c": 6.892}, "sites": [["Hf", "4a", 0, 0, 0], ["V", "8f", 0.5083, 0.25, 0.125]], "relaxed_in": "r²SCAN", "starting_structure": "a measured one from the Crystallography Open Database"}, "notes_on_the_results": {"notes": ["Elastic constants in GPa (atoms relaxed under strains of about 2%, x along a and y in the plane of a and b): C₁₁ = 152, C₁₂ = 82.4, C₁₃ = 105, C₃₃ = 195, C₄₄ = 29.1, C₆₆ = 54.2.", "A polycrystal, by Hill's mean: bulk modulus 118 GPa, shear modulus 35.2 GPa, Young's modulus 96.0 GPa, Poisson's ratio 0.36."]}, "run_times": {"this_calculation": ["Our DFT code, r²SCAN relaxation in a fixed cell for the elastic constants, 5 runs (12 atoms, 1,690 k-points, spin-polarised): from 5.0 min (3 steps) to 24 min (6 steps) on 16 vCPUs, summing to 62 min."]}}